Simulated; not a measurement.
{"formula": "PbZnF6", "space_group": "R-3", "property": "dielectric response", "method": {"name": "r²SCAN perturbation theory, at 0 K", "program": "dft", "known_error": "In our tests of r²SCAN on salts of Pb or Bi, without spin–orbit coupling, the static permittivity was typically 17% from the measured one and up to 68% (12 crystals), and no electronic permittivity under 10 was compared with a measurement."}, "notes": ["The indices and the reflectance, at normal incidence, hold well below the gap and above the vibrations, and the polarisability is by Clausius and Mossotti's relation. A single permittivity is a mean over directions, and the single index and the reflectance follow from the mean electronic permittivity. The principal indices are listed lowest first, and the birefringence is their spread.", "Tensors have x along a and y in the plane of a and b, and a Born tensor is that of the atom at its site's listed position, with a row for each direction of the field.", "The listed frequencies are harmonic, at Γ and transverse, with each degenerate set given once. Stability away from Γ wasn't calculated.", "The remaining notes are on the crystal's structure and ground state.", "The gap of a halide in r²SCAN is typically 25 to 35% too narrow, by our tests."], "structure": {"cell": {"a": 5.173, "c": 14.321}, "sites": [["Pb", "3a", 0, 0, 0], ["Zn", "3b", 0, 0, 0.5], ["F", "18f", 0.0073, 0.3621, 0.2488]], "relaxed_in": "r²SCAN", "starting_structure": "a measured one from the Crystallography Open Database"}, "values": {"static_permittivity": 7.28, "electronic_permittivity": 2.69, "ionic_permittivity": 4.59, "refractive_index": 1.64, "principal_refractive_indices": [1.629, 1.629, 1.66], "birefringence": 0.031, "reflectance_below_the_gap": 0.059, "electronic_polarisability_Å3_per_formula_unit": 9.51, "static_permittivity_tensor": [[6.98, 0, 0], [0, 6.98, 0], [0, 0, 7.88]], "electronic_permittivity_tensor": [[2.66, 0, 0], [0, 2.66, 0], [0, 0, 2.76]], "born_charges_e": [{"site": "Pb", "mean": 3.84, "tensor": [[3.83, -0.33, 0], [0.33, 3.83, 0], [0, 0, 3.86]]}, {"site": "Zn", "mean": 2.51, "tensor": [[2.41, 0.37, 0], [-0.37, 2.41, 0], [0, 0, 2.7]]}, {"site": "F", "mean": -1.06, "tensor": [[-1.24, -0.23, 0.48], [-0.21, -0.84, 0.23], [0.47, 0.23, -1.09]]}], "infrared_active_frequencies_cm-1": [119, 146, 147, 161, 274, 288, 488, 494], "permittivity_that_each_adds": [1.35, 0.51, 1.23, 0.17, 0.64, 0.04, 0.26, 0.38], "other_optical_frequencies_cm-1": [124, 222, 230, 247, 391, 544], "highest_polar_longitudinal_frequency_cm-1": 561}, "ground_state": {"method": "r²SCAN", "program": "dft", "energy_above_hull_meV_per_atom": 0, "magnetic_order": "none"}, "notes_on_the_results": {"notes": ["Of the 4.59 that the ions add to the mean permittivity, 1.35 comes from the vibration at 119 cm⁻¹ (kinetic energy 90% F), 1.23 from that at 147 cm⁻¹ (80% F and 18% Pb) and 0.64 from that at 274 cm⁻¹ (52% F, 36% Zn and 12% Pb). The polar vibrations' mean frequency, weighted by what each adds and taken over inverse squares, is 153 cm⁻¹.", "The lowest optical vibration's kinetic energy is 90% F, and the highest one's 100% F.", "The structure's symmetry forbids piezoelectricity."]}, "run_times": {"this_property": ["r²SCAN DFPT Γ-point phonons, permittivity and Born charges with their ground state (8 atoms, 162 k-points, further k-points of its own for the field's response): 18 s on 16 vCPUs (AMD EPYC)."]}}